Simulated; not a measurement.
{"formula": "AgAuTe4", "space_group": "P2/c", "property": "relaxed structure and ground state", "method": {"name": "vdW-DF3-opt2", "program": "VASP 6.6.1", "in_general": "The crystal is relaxed with density functional theory in VASP, a plane-wave PAW code, using vdW-DF3-opt2, a nonlocal van der Waals functional, with spin. DFT starts from a learned potential's guess (PET-MAD or PET-OMat) where that lies near the starting structure, and from the starting structure too where the guess goes far. A few collinear magnetic orders are tried wherever a moment survives, and the relaxation keeps the starting symmetry unless such an order lowers it. All this is at 0 K, for perfectly ordered crystals, without zero-point energy, spin–orbit coupling or a Hubbard U. VASP gives the energies, forces and stresses, and our own optimiser moves the atoms and the cell, with the stress corrected for the finite cutoff."}, "structure": {"cell": {"a": 8.928, "b": 4.429, "c": 10.22, "beta": 124.37}, "sites": [["Ag", "2e", 0, 0.0112, 0.25], ["Au", "2b", 0.5, 0.5, 0], ["Te", "4g", 0.1974, 0.4773, 0.2016], ["Te", "4g", 0.3109, 0.079, 0.049]], "relaxed_in": "vdW-DF3-opt2", "starting_structure": "a measured one from the Crystallography Open Database", "before_relaxation": {"space_group": "P2/c", "cell": {"a": 8.864, "b": 4.478, "c": 10.178, "beta": 124.44}, "sites": [["Ag", "2e", 0, 0.0182, 0.25], ["Au", "2b", 0.5, 0.5, 0], ["Te", "4g", 0.2014, 0.4722, 0.2011], ["Te", "4g", 0.3089, 0.0955, 0.0455]]}}, "values": {"volume_Å3_per_atom": 27.79, "density_g_per_cm3": 8.12, "formation_energy_eV_per_atom": -0.058, "band_gap_eV": 0.0, "magnetic_order": "none"}, "measured": ["Measured at an unlisted temperature: a = 8.864 Å, b = 4.478 Å, c = 10.178 Å and β = 124.44° (TMPM. Tschermaks Mineralogische und Petrographische Mitteilungen 33, 203, 1984; COD 1509207). The relaxed volume is 0.1% larger. In the measured cell, the relaxed fractional coordinates put every atom within 0.08 Å of its measured place."], "notes_on_the_results": {"notes": ["Relaxed AgAuTe₄: space group P2/c, 12 atoms in the primitive cell, 27.79 Å³ per atom, 8.12 g/cm³", "Neighbours: Ag has 6 Te (2 at 2.76, 2 at 2.93 and 2 at 3.15 Å) [AgTe₆ octahedron, uneven bonds, angles 76 to 104°]. Au has 6 Te (2 at 2.70, 2 at 2.74 and 2 at 3.26 Å). Te1 has 1 Au at 2.70 Å, 1 Te at 2.89 Å and 2 Ag at 2.93 and 3.15 Å. Te2 has 2 Au at 2.74 and 3.26 Å, 1 Ag at 2.76 Å and 1 Te at 2.89 Å.", "Formation energy: −0.058 eV per atom, from fcc Ag (space group Fm-3m), fcc Au (space group Fm-3m) and trigonal Te (space group P3_121).", "Magnetism: no moments. No lower state came from starting with parallel spins.", "Band gap (vdW-DF3-opt2): none, as the valence and conduction bands overlap, by at least 0.47 eV. The density of states at the Fermi level, averaged over about 0.1 eV, is 0.16 per eV per atom."]}, "run_times": {"this_calculation": ["VASP, vdW-DF3-opt2 single point, 4 runs (12 atoms): from 62 s (16 k-points, spin-polarised, light settings) to 5.5 min (144 k-points) on 16 vCPUs, summing to 9.8 min.", "The learned potential PET-OMat, finite-difference Hessian to precondition DFT's relaxation, 2 runs (12 atoms): 9 to 11 s each on 4 vCPUs (AMD EPYC).", "VASP, vdW-DF3-opt2 relaxation, 2 runs (12 atoms): 7.7 min (60 k-points, 5 steps) and 13 min (144 k-points, 3 steps) on 16 vCPUs (Intel Xeon).", "VASP, vdW-DF3-opt2 single point with band energies (12 atoms, 144 k-points, bands at 498 k-points): 14 min on 16 vCPUs (Intel Xeon).", "Together these used 12 vCPU-hours."]}}